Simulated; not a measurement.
{"formula": "W2Si", "space_group": "I4/mcm", "property": "electric field gradients and quadrupole couplings", "method": {"name": "r²SCAN", "program": "dft", "known_error": "In our tests on 74 crystals, 83 quadrupole couplings of various elements lay typically 10% from the measured ones, and within 25% four times in five, though small ones can be far off."}, "notes": ["The gradients are for atoms at rest. Vzz is the tensor's principal value of largest size.", "Spin–orbit coupling is left out, which can move the gradients at and beside W. In our tests it moved some heavy elements' by next to nothing, and Bi's in Bi₂Se₃ by over half.", "We haven't compared a gradient at W with measurement, so the known error doesn't cover it."], "caution": "Some of these results are doubtful; see the notes after them.", "values": {"sites": {"W": {"Vzz_1e21_V_per_m2": -15.0, "asymmetry": 0.95}, "Si": {"Vzz_1e21_V_per_m2": 3.21, "asymmetry": 0.0, "Vzz_axis": "along c (towards a neighbouring Si)"}}}, "structure": {"cell": {"a": 5.944, "c": 4.895}, "sites": [["W", "8h", 0.1594, 0.6594, 0], ["Si", "4a", 0, 0, 0.25]], "relaxed_in": "r²SCAN", "starting_structure": "a calculated one from the Open Quantum Materials Database"}, "ground_state": {"method": "r²SCAN", "program": "dft", "energy_above_hull_meV_per_atom": 21, "magnetic_order": "none"}, "notes_on_the_results": {"notes": ["By Löwdin's projections, Si's p orbital along the axis of Vzz holds 0.86 electrons, and the two across it 1.07 each on average. These counts move charge from anions to cations, so they compare only between sites with like neighbours, and to about 0.03 electron. In our tests such counts followed large changes of a gradient, but not always those of about 10%.", "At W, a coarser mesh of k-points may change the gradient by up to a quarter, or by 0.04 × 10²¹ V/m² where it is small.", "Where the asymmetry is near 1, Vzz's sign and axis say little.", "The remaining notes are on the crystal's structure and ground state.", "Another structure of this formula, one from OQMD in space group Fddd, lies 21 meV per atom below the crystal."]}, "run_times": {"this_property": ["r²SCAN single point with electric field gradients (6 atoms, 17×17×17 k-mesh): 8 s on 16 vCPUs (AMD EPYC).", "r²SCAN single point with electric field gradients (6 atoms, 13×13×13 k-mesh): 12 s on 4 vCPUs (AMD EPYC).", "r²SCAN single point (6 atoms, 10×10×10 k-mesh): 9 s on 4 vCPUs (AMD EPYC).", "Together these used 3.5 vCPU-minutes."]}}